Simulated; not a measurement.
{"property": "capture of carriers at a defect's level", "host": "β-Ga₂O₃", "formula": "Ga2O3", "space_group": "C2/m", "defect": "Hf on a site of Ga next to N on a site of O", "symbol": "Hf_Ga–N_O", "level": "(+3/+2)", "lies_on": "site 2 of Ga's 2 kinds (6 O at a mean 2.00 Å in the crystal) and site 3 of O's 3 kinds (3 Ga at a mean 1.87 Å in the crystal)", "method": "Every value is calculated by DFT, and not measured, in our plane-wave PAW DFT code. Each is under its method's name: the screened hybrid HSE06; DD-r²SCAN, which is r²SCAN with a share of 1/ε∞ = 0.265 of unscreened exact exchange; the middle-range hybrid HISS; or plain r²SCAN, whose gap is too narrow. The cell has 170 sites, on r²SCAN's lattice, with one mean-value k-point and smooth cutoffs centred on 510 eV (HSE06 and HISS) and 540 eV (DD-r²SCAN and r²SCAN). Each charge's start came from a search of many sites, shapes and spins in r²SCAN and HSE06, on an earlier build. HSE06 relaxed those starts. To find two states that a downhill path joins, one charge's structure is then given the other charge and relaxed. Each method relaxed both states at those spins, and followed each along the line through the minima, with closed shells kept unpolarised. Lower electronic states were searched for at both minima's structures, and not at the other points. The points take a looser SCF tolerance than the default, which moved a test's energy by under 0.2 meV. Where the carrier leaves its orbital on the defect, the difference of the two curves is extended as a straight line. Levels have Kumagai and Oba's correction (Phys. Rev. B 89, 195205), and count from that method's own band edges. The ions beyond the cell are added, as a second vibration that a point charge displaces, to the relaxation energies, Huang–Rhys factors, light, barriers and cross-sections. Cross-sections follow Alkauskas, Yan and Van de Walle (Phys. Rev. B 90, 075202), on each method's anharmonic curves. All take HSE06's electron–phonon coupling with the bands within 26 meV of the edge, uncorrected for the cell's charge, and a point charge's Sommerfeld factor at HSE06's harmonic mean mass. That analysis is by our own code. There is no spin–orbit coupling, dispersion term, vibrational entropy or narrowing of the gap by vibrations.", "lab_check": {"result": "This kind missed most of the marks that were set before it was compared with measurements. Only its levels passed. The figures are HSE06's, mostly for Si, Ge and GaN, and no gate oxide or silicon nitride was checked.", "levels": "Passed in HSE06 and DD-r²SCAN, and missed in the other two. 55 of 57 were found, and missed by 0.13 eV on average (10% of the gap), and by up to 0.67. DD-r²SCAN's missed by 0.13, HISS's by 0.18 and r²SCAN's by 0.28. Differences within a host missed by 0.14 eV, which is 90% of their mean size, though those over 0.2 eV had the right sign in 93% of pairs. The only three in oxides (Ga₂O₃ and ZnO) were all about 0.4 eV too shallow (34 to 71% of their depth). HSE06's gaps of GaN and AlN are 8% too narrow, and the other hybrids' 5 to 16% too wide. Oxides' gaps may be further off.", "relaxation_energies": "Missed. 20 were too large by 0.17 eV on average (53% of the measured mean), as an offset and not a factor, and the other hybrids' were larger still. In GaN about 0.07 eV of that comes from how the measured ones are defined. Changes within a host were good to 28%, and those over 0.1 eV had the right sign in 96% of pairs. Ten phonon energies were 37% too low, largely as they leave out the ions beyond the cell.", "light": "Missed. All 16 energies were too low, by 0.45 eV on average (17%; DD-r²SCAN's missed by 12% and HISS's by 11%) and by up to 1.3 in ZnO, though changes over 0.2 eV within a host all had the right sign. Ten widths in GaN were within 11% on average, but their order was unreliable.", "cross_sections": "Missed badly. 30 of 44 got a value. The 16 that release under three times their relaxation energy were off by a median factor of 10, and by up to 10⁵. The other 14 were off by a median factor of about 6,000, and by up to 10¹⁰ or more, nearly all too low, as were all 7 at attractive centres.", "barriers": "Missed. The cross-sections' own had a value for only 11, which missed by 0.02 eV on average, or as much as their size. Of the 16 classical barriers on the curves, 8 were under 0.1 eV, and the rest were 0.12 to 2.3 eV. So a high barrier or a small cross-section here doesn't show that the real capture is slow."}, "known_error": "A random sample, of 69 levels of 25 defects, was repeated in HSE06 in a cell about twice as large, at one k-point. In gaps over 2 eV the levels moved by 0.3% of the gap on average, the relaxation energies by 1.5% of their mean and the barriers by 5% of theirs. In narrower gaps those were 1.3%, 7% and 27%, the last mostly in a few cases. Cross-sections typically moved under twofold, but at worst by over 10⁵ (in Ge). By the later, fuller set of those repeats, about one in nine distances between the minima, and one in seven Huang–Rhys factors, moved by 10% or more. Searching 26 crossings in all coordinates changed their barriers by about 20% of their mean, and lowered 5 by over 0.1 eV. In a small cell, VASP's HSE06 repeated 172 sums of the two relaxation energies to 0.3% of their mean in the wider gaps, and to 0.5% in the narrower. In one more it ended in another electronic state, and was 55% higher. A barrier that rests on an extended curve is rough. Searching 61 defects again, with three times the random moves, found a lower state at 7 of their 183 stable charges (4%).", "definitions": "Q is the mass-weighted distance along the straight line from the higher charge's minimum (x = 0) to the lower's (x = 1). A charge's relaxation energy is its energy at the other's structure above its own minimum. Its phonon energy is from the cell's curvature along Q about that minimum, and its Huang–Rhys factor counts the phonons in its relaxation. A barrier on the curves is the least classical energy at which the two states meet, with the carrier at its band's edge. Tunnelling or a crossing off the line can make a real activation energy far lower, and a repulsive centre's field adds to it. Marcus's is (released − λ)²/4λ, for the mean relaxation energy λ, where the two are within twofold. A capture is inverted if it releases more than the final charge's relaxation energy. Light's energies are vertical ones, between the level and that band's edge. They're given where they lie in the gap and both charges keep the carrier on the defect, and don't show that it glows. A width is at half height, for a Gaussian. It takes one vibration along the line for all those in the cell, and so is narrower than they would give wherever soft and stiff ones both take part. A cross-section is for direct capture by many phonons alone, into one final structure, and is the coefficient over √(3kT/m), with the density-of-states mass. It leaves out capture through excited or hydrogen-like states, other vibrations, Auger capture and light, so a real one can be far larger. The carrier is taken to be in its band, though many oxides trap holes by themselves. A host's atom between the sites, with an empty site beside it, has sometimes just swung aside by about 1 Å, with its bonds whole. A small v is a vacancy.", "notes_with_values_in_HSE06_unless_they_name_another_method": ["In this host HSE06 traps a hole with no defect, about 0.24 eV from its band's edge. So a defect binds one only by as much as its level is deeper than that.", "Some of these results are doubtful; see the notes after them."], "band_gap_eV": {"HSE06": 4.21, "DD-r²SCAN": 5.54, "HISS": 5.39, "r²SCAN": 3.02}, "level_above_valence_band_eV": {"HSE06": -0.09, "DD-r²SCAN": 0.65, "HISS": 0.48}, "distance_between_the_minima_u½Å": {"HSE06": 2.83, "DD-r²SCAN": 3.01, "HISS": 3.1}, "longest_move_of_an_atom_Å": {"HSE06": 0.21, "DD-r²SCAN": 0.22, "HISS": 0.22}, "part_of_each_relaxation_energy_from_ions_beyond_the_cell_eV": 0.3, "states": [{"charge": 3, "net_spin_μB": 1, "structure_in_HSE06": "One Hf lies on a 6-fold site of Ga, with 5 O at 2.00 to 2.18 Å and 1 N at 2.19 Å. One N lies 0.64 Å from a 3-fold site of O, with 1 O at 1.50 Å, 2 Ga at 1.97 Å and 1 Hf at 2.19 Å. Those two atoms are 2.19 Å apart.", "relaxation_is_a_rough_one_from_an_extended_curve_in": "HSE06, DD-r²SCAN and HISS", "relaxation_energy_eV": {"HSE06": 1.05, "DD-r²SCAN": 1.31, "HISS": 1.44}, "phonon_energy_meV": {"HSE06": 29, "DD-r²SCAN": 31, "HISS": 31}, "Huang_Rhys_factor": {"HSE06": 30.0, "DD-r²SCAN": 37.0, "HISS": 41.0}}, {"charge": 2, "net_spin_μB": 0, "structure_in_HSE06": "One Hf lies on a 6-fold site of Ga, with 5 O at 2.00 to 2.18 Å and 1 N at 2.19 Å. One N lies 0.63 Å from a 3-fold site of O, with 1 O at 1.50 Å, 2 Ga at 1.97 to 1.98 Å and 1 Hf at 2.19 Å. Those two atoms are 2.19 Å apart.", "relaxation_energy_eV": {"HSE06": 1.39, "DD-r²SCAN": 1.54, "HISS": 1.62}, "phonon_energy_meV": {"HSE06": 36, "DD-r²SCAN": 37, "HISS": 37}, "Huang_Rhys_factor": {"HSE06": 34.0, "DD-r²SCAN": 38.0, "HISS": 40.0}}], "electron_capture": {"reaction": "Hf_Ga–N_O(+3) + e⁻ → Hf_Ga–N_O(+2)", "centre": "attractive", "energy_released_eV": {"HSE06": 4.3, "DD-r²SCAN": 4.89, "HISS": 4.91}, "Marcus's_barrier_eV": {"HSE06": 1.94, "DD-r²SCAN": 2.1, "HISS": 1.87}, "emitted_light_eV": {"HSE06": 2.91, "DD-r²SCAN": 3.35, "HISS": 3.29}, "its_width_at_0_K_eV": {"HSE06": 0.59, "DD-r²SCAN": 0.6, "HISS": 0.61}, "doubts_on_the_cross_section": "In HSE06 the capture releases over three times its relaxation energy, where one vibration gives far too little, and other routes usually take over. The coupling along the line is very weak, as it is where symmetry forbids it, so other vibrations, or a band just past the edge, may carry the capture. An attractive centre often captures much faster through its hydrogen-like states.", "direct_multiphonon_cross_section_at_300_K_cm²": {"HSE06": "under 1e-24", "DD-r²SCAN": "under 1e-24", "HISS": "under 1e-24"}, "in_HSE06": {"coupling_eV_per_u½Å": 0.0002, "coupling_taken_at": "Hf_Ga–N_O(+3)", "Sommerfeld_factor_at_300_K": 23.0}}, "hole_capture": {"reaction": "Hf_Ga–N_O(+2) + h⁺ → Hf_Ga–N_O(+3)", "centre": "repulsive", "energy_released_eV": {"HSE06": -0.09, "DD-r²SCAN": 0.65, "HISS": 0.48}, "barrier_rests_on_an_extended_curve_in": "HSE06 and DD-r²SCAN", "Marcus's_barrier_eV": {"HSE06": 0.35, "DD-r²SCAN": 0.11, "HISS": 0.18}, "absorbed_light_that_frees_the_carrier_eV": {"HSE06": 1.3, "DD-r²SCAN": 2.19, "HISS": 2.1}, "doubts_on_the_cross_section": "A point charge overstates the repulsion of so heavy or weakly screened a carrier.", "direct_multiphonon_cross_section_at_300_K_cm²": {"HSE06": "under 1e-24", "DD-r²SCAN": 5.4e-24, "HISS": "under 1e-24"}, "in_HSE06": {"coupling_eV_per_u½Å": 0.044, "coupling_taken_at": "Hf_Ga–N_O(+3)", "Sommerfeld_factor_at_300_K": 2.8e-09}}, "agreement_between_methods": {"the_level_lies": {"outside the gap": "HSE06", "in the gap's lower half": "DD-r²SCAN and HISS"}, "the_lower_barrier_on_the_curves_is": {"the hole's": "HSE06, DD-r²SCAN and HISS"}, "the_electron's_capture_is": {"inverted": "HSE06, DD-r²SCAN and HISS"}, "the_hole's_capture_is": {"not inverted": "HSE06, DD-r²SCAN and HISS"}, "range_of_λ_among_the_hybrids_as_percent_of_its_mean": 22}, "atoms_in_HSE06": {"orbital_that_takes_the_carrier": "By Löwdin's projections at x = 0.5 and one k-point, which can make like atoms differ, it has 63% on O10 (mostly p), and 96% on the half of the atoms that is furthest from the defect.", "bonds_and_near_distances_that_change_most_Å_from_+3_to_+2": ["O10–Ga4 2.134 → 1.941", "Ga6–O10 2.110 → 1.934", "O7–Ga4 1.971 → 2.093", "Ga5–O10 1.949 → 1.836", "O8–Ga6 1.970 → 2.081", "Ga3–O9 2.111 → 2.052"], "columns": "atom | place at x = 0, in Å from the defect's middle | move to x = 1, in Å | moments at x = 0 and 1, in μB | Bader charges likewise", "nearest_atoms": ["Hf1 | 1.08 0.00 -0.19 | 0.01 0.00 0.01 | 0.00 0.00 | 2.73 2.73", "N1 | -1.08 0.00 0.19 | 0.00 0.00 -0.01 | 0.00 0.00 | -0.96 -0.96", "O1 | -1.36 0.01 1.66 | 0.00 0.00 0.00 | 0.00 0.00 | -0.93 -0.93", "Ga1 | -1.99 1.55 -0.62 | 0.00 0.00 -0.01 | 0.00 0.00 | 1.92 1.92", "Ga2 | -1.98 -1.55 -0.63 | 0.00 -0.01 -0.01 | 0.00 0.00 | 1.92 1.92", "O2 | 1.27 -1.62 -1.34 | 0.01 0.00 0.00 | 0.00 0.00 | -1.35 -1.35", "O3 | 1.27 1.62 -1.34 | 0.01 0.00 0.01 | 0.00 0.00 | -1.35 -1.35", "O4 | 2.97 -0.01 0.56 | 0.00 0.00 0.01 | 0.00 0.00 | -1.36 -1.36", "O5 | 0.88 -1.57 1.31 | 0.00 0.01 0.00 | 0.00 0.00 | -1.36 -1.36", "O6 | 0.88 1.56 1.32 | 0.00 0.00 0.01 | 0.00 0.00 | -1.36 -1.36", "Ga3 | -0.43 0.03 5.52 | 0.01 -0.02 0.02 | 0.00 0.00 | 2.06 2.06", "O7 | 1.45 0.02 6.16 | 0.00 -0.01 0.04 | 0.00 0.00 | -1.34 -1.34", "O8 | 1.45 -6.08 6.20 | 0.00 0.01 0.03 | 0.00 0.00 | -1.34 -1.34", "O9 | -0.57 -1.53 6.94 | -0.02 0.02 -0.03 | 0.01 0.00 | -1.34 -1.34", "Ga4 | 1.31 -1.42 7.51 | -0.02 -0.10 0.12 | 0.01 0.00 | 2.05 2.05", "Ga5 | 1.47 -3.05 10.76 | -0.06 0.00 -0.20 | 0.01 0.00 | 1.98 1.98", "Ga6 | 1.29 -4.64 7.53 | -0.02 0.09 0.11 | 0.01 0.00 | 2.05 2.05", "O10 | 1.00 -3.03 8.87 | -0.07 0.00 -0.08 | 0.82 0.00 | -0.79 -1.34"]}, "curves_in_HSE06": {"columns": "x | Q in u½Å | the cell's energy in eV above its own minimum, of Hf_Ga–N_O(+3) | of Hf_Ga–N_O(+2). Brackets mark a point that the curve leaves out, as one charge's electrons are changing their state there or before it, and a dash one that wasn't obtained.", "points": ["-1.31 | -3.70 | 1.399 | 5.034", "-0.86 | -2.42 | 0.600 | 3.407", "-0.43 | -1.22 | 0.152 | 2.121", "0.00 | 0.00 | 0.000 | 1.091", "0.25 | 0.71 | 0.048 | 0.633", "0.50 | 1.41 | 0.177 | 0.291", "0.75 | 2.12 | (0.312) | 0.075", "1.00 | 2.83 | (0.351) | 0.000", "1.34 | 3.80 | (0.507) | 0.155", "1.67 | 4.73 | (0.955) | 0.618", "1.99 | 5.64 | (1.737) | 1.420", "2.31 | 6.55 | (2.917) | 2.623"]}, "host_crystal": {"primitive_cell_Å": ["0.0000 3.0398 0.0000", "-1.3888 0.0000 5.6410", "6.1283 -1.5199 0.0022"], "supercell_matrix": [[-2, -2, -1], [-4, 1, 0], [1, -1, -2]], "nearest_image_Å": 12.6, "means_over_directions_in_r²SCAN": {"optical_permittivity": 3.78, "static_permittivity": 11.0, "mean_longitudinal_optical_phonon_meV": 80}, "masses_of_one_band_and_valley_in_HSE06": {"electron": {"density_of_states": 0.27, "harmonic_mean": 0.27}, "hole": {"density_of_states": 3.7, "harmonic_mean": 3.6}}}, "notes_on_the_results": {"notes_with_values_in_HSE06_unless_they_name_another_method": ["This Hf_Ga–N_O(+3) lies 1.03 eV above the lowest that was found at that charge, which lies on site 1 of O's 3 kinds (3 Ga at a mean 1.91 Å in the crystal) and site 2 of Ga's 2 kinds (6 O at a mean 2.00 Å in the crystal). The level between the two charges' lowest states, which needs a change of site, is at 0.94 eV from the valence band's edge.", "In the search for starts this pair at +3 and +2 lay above its separated parts at every Fermi level, so there it isn't bound, and would last only while they can't move.", "In HSE06 the charge correction of Hf_Ga–N_O(+3) is large or fits poorly, so the level is less sure.", "In HSE06 the level lies outside the gap, so one of the two charges would give up its carrier to a band.", "In r²SCAN a carrier spread over the cell on relaxing, so there are no values."]}, "run_times": ["HSE06 relaxation and search for lower electronic states in our DFT code, 4 runs (170 atoms): 22 to 50 s each on one H100.", "HSE06 in our DFT code: both charges' relaxations, the points of both curves, and the searches for lower electronic states (170 atoms): 229 s on one H100.", "HSE06 relaxation of the perfect supercell, and band edges in the primitive cell, in our DFT code (170 atoms): 19 s on one H200.", "HSE06 electron–phonon couplings with the band edges in our DFT code (170 atoms): 133 s on one H100.", "DD-r²SCAN in our DFT code: both charges' relaxations, the points of both curves, and the searches for lower electronic states (170 atoms): 278 s on one H100.", "DD-r²SCAN relaxation of the perfect supercell, and band edges in the primitive cell, in our DFT code (170 atoms): 17 s on one H200.", "HISS in our DFT code: both charges' relaxations, the points of both curves, and the searches for lower electronic states (170 atoms): 304 s on one H100.", "HISS relaxation of the perfect supercell, and band edges in the primitive cell, in our DFT code (170 atoms): 51 s on one H200.", "r²SCAN in our DFT code: both charges' relaxations, the points of both curves, and the searches for lower electronic states (170 atoms): 944 s on 32 vCPUs (AMD EPYC 9755).", "r²SCAN relaxation of the perfect supercell, and band edges in the primitive cell, in our DFT code (170 atoms): 20 s on 32 vCPUs (AMD EPYC)."]}